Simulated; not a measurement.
{"formula": "RbNaAg2Cl4", "space_group": "I222", "property": "electric field gradients and quadrupole couplings", "method": {"name": "r²SCAN+rVV10", "program": "dft", "known_error": "In our tests on 74 crystals, 83 quadrupole couplings of various elements lay typically 10% from the measured ones, and within 25% four times in five, though small ones can be far off."}, "notes": ["The gradients are for atoms at rest. Vzz is the tensor's principal value of largest size. A coupling is the size of eQVzz/h, for the isotope's tabulated quadrupole moment Q (Stone, IAEA, INDC(NDS)-0833, 2021).", "The remaining notes are on the crystal's structure and ground state.", "r²SCAN+rVV10 puts Cu's and Ag's filled d levels too high, so such a compound's gap is typically 1 to 2 eV too narrow, and can close."], "caution": "Some of these results are doubtful; see the notes after them.", "values": {"sites": {"Rb": {"Vzz_1e21_V_per_m2": -0.34, "asymmetry": 0.66, "isotope": "87Rb", "quadrupole_coupling_size_MHz": 1.1, "highest_NQR_line_MHz": 0.586}, "Na": {"Vzz_1e21_V_per_m2": 0.26, "asymmetry": 0.86, "isotope": "23Na", "quadrupole_coupling_size_MHz": 0.662, "highest_NQR_line_MHz": 0.37}, "Ag": {"Vzz_1e21_V_per_m2": -14.5, "asymmetry": 0.57}, "Cl": {"Vzz_1e21_V_per_m2": 10.3, "asymmetry": 0.15, "Vzz_axis": "towards a neighbouring Ag", "isotope": "35Cl", "quadrupole_coupling_size_MHz": 20.3, "highest_NQR_line_MHz": 10.2}}}, "structure": {"cell": {"a": 7.093, "b": 7.429, "c": 7.97}, "sites": [["Rb", "2a", 0, 0, 0], ["Na", "2c", 0, 0, 0.5], ["Ag", "4j", 0, 0.5, 0.1827], ["Cl", "8k", 0.2311, 0.2028, 0.3166]], "relaxed_in": "r²SCAN+rVV10", "starting_structure": "a calculated one from the Alexandria database"}, "ground_state": {"method": "r²SCAN+rVV10", "program": "dft", "energy_above_hull_meV_per_atom": 52, "magnetic_order": "none"}, "notes_on_the_results": {"notes": ["By Löwdin's projections, Cl's p orbital along the axis of Vzz holds 1.79 electrons, and the two across it 1.94 each on average. These counts move charge from anions to cations, so they compare only between sites with like neighbours, and to about 0.03 electron. In our tests an imbalance of under 0.2 electron followed the gradient poorly.", "Where the asymmetry is near 1, Vzz's sign and axis say little."]}, "run_times": {"this_property": ["r²SCAN+rVV10 single point with electric field gradients (8 atoms, 192 k-points): 25 s on 4 vCPUs (AMD EPYC).", "r²SCAN+rVV10 single point (8 atoms, 192 k-points): 34 s on 4 vCPUs (AMD EPYC).", "Together these used 3.9 vCPU-minutes."]}}